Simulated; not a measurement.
{"formula": "CaLaCu", "space_group": "I4mm", "property": "electric field gradients and quadrupole couplings", "method": {"name": "r²SCAN+rVV10", "program": "dft", "known_error": "In our tests on 74 crystals, none a known magnet or with a U, 83 quadrupole couplings lay typically 10% from the measured ones, but small ones can be far off, and in four salts with nearly degenerate d orbitals Fe's Mössbauer splittings were mostly 1.6 to 3 times too large."}, "notes": ["The gradients are for atoms at rest. Vzz is the tensor's principal value of largest size. A coupling is the size of eQVzz/h, for the isotope's tabulated quadrupole moment Q (Stone, IAEA, INDC(NDS)-0833, 2021).", "The gradients are those of the magnetic state, whose order, uneven filling of the orbitals or slight distortion can give a site a gradient or an asymmetry that the structure's symmetry forbids. Where it makes a site's atoms differ, the largest is given. An NQR line leaves out the hyperfine field of that order, which would split it."], "caution": "Some of these results are doubtful; see the notes after them.", "structure": {"cell": {"a": 3.584, "c": 13.421}, "sites": [["Ca", "2a", 0, 0, 0], ["La", "2a", 0, 0, 0.2589], ["Cu", "2a", 0, 0, 0.6334]], "relaxed_in": "r²SCAN+rVV10", "starting_structure": "a calculated one from the Alexandria database"}, "values": {"sites": {"Ca": {"Vzz_1e21_V_per_m2": -0.44, "asymmetry": 0.0, "isotope": "43Ca", "quadrupole_coupling_size_MHz": 0.437, "highest_NQR_line_MHz": 0.094}, "La": {"Vzz_1e21_V_per_m2": -6.56, "asymmetry": 0.0, "isotope": "139La", "quadrupole_coupling_size_MHz": 32.7, "highest_NQR_line_MHz": 7.0}, "Cu": {"Vzz_1e21_V_per_m2": 0.64, "asymmetry": 0.0, "Vzz_axis": "along c", "isotope": "63Cu", "quadrupole_coupling_size_MHz": 3.39, "highest_NQR_line_MHz": 1.69}}}, "ground_state": {"method": "r²SCAN+rVV10", "program": "dft", "energy_above_hull_meV_per_atom": 86, "magnetic_order": "ferromagnetic"}, "notes_on_the_results": {"notes": ["By Löwdin's projections, Cu's d orbitals hold 9.71 electrons, and dxy + dx²−y² − (dxz + dyz)/2 − dz² is 0.00, with z along the axis of Vzz. These counts move charge from anions to cations, so they compare only between sites with like neighbours, and to about 0.03 electron. A positive imbalance makes Vzz more positive, but uneven p orbitals, which aren't counted, often outweigh it.", "At Ca and La, a coarser mesh of k-points may change the gradient by up to a quarter, or by 0.04 × 10²¹ V/m² where it is small.", "The remaining notes are on the crystal's structure and ground state.", "Another structure of this formula, one from Alexandria in space group Cmcm, lies 57 meV per atom below the crystal.", "DFT often gives a metal weak moments that the real one lacks, so this one's may not be real."]}, "run_times": {"this_property": ["r²SCAN+rVV10 single point with electric field gradients, 2 runs (3 atoms, spin-polarised): 50 s (11,979 k-points) and 65 s (4,608 k-points) on 16 vCPUs.", "r²SCAN+rVV10 single point (3 atoms, 2,700 k-points, spin-polarised): 3.4 min on 4 vCPUs (Intel Xeon).", "Together these used 44 vCPU-minutes."]}}